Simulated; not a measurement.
{"formula": "BiIn2S4", "space_group": "P4/nnc", "property": "band gap under pressure", "method": {"name": "r²SCAN+rVV10, from cells of slightly less and more volume with the shape and atoms relaxed, at 0 K", "program": "dft", "known_error": "In our tests of r²SCAN on nine mostly stiff crystals without moments, the gap's dE/d ln V was on average 1.0 eV from the measured one and its dE/dP 7 meV per GPa, though a soft crystal's error per GPa can be many times that."}, "notes": ["The slopes leave out spin–orbit coupling, which can change them.", "The remaining notes are on the crystal's structure and ground state.", "Without spin–orbit coupling, the gap in r²SCAN+rVV10 of a compound of Pb, Bi or Po can be far wider than the real one, as it is in PbTe and Bi₂Te₃.", "With spin–orbit coupling a gap in r²SCAN+rVV10 is usually too narrow, so it needn't be nearer the real one than the gap without."], "caution": "Some of these results are doubtful; see the notes after them.", "values": {"gap_slope_with_pressure_meV_per_GPa": -2.2, "gap_slope_with_log_volume_eV": 0.05, "least_direct_gap_slope_with_log_volume_eV": -0.95, "hydrostatic_bulk_modulus_GPa": 21.5}, "structure": {"origin_choice": 2, "cell": {"a": 7.565, "c": 13.199}, "sites": [["Bi", "4e", 0.25, 0.25, 0.1284], ["In", "4c", 0.25, 0.75, 0.75], ["In", "4d", 0.25, 0.75, 0], ["S", "16k", 0.0797, 0.5724, 0.6256]], "relaxed_in": "r²SCAN+rVV10", "starting_structure": "a guess, made by putting other elements into another crystal's structure, and relaxing or resizing it with learned potentials"}, "ground_state": {"method": "r²SCAN+rVV10", "program": "dft", "energy_above_hull_meV_per_atom": 41, "band_gap_eV": 2.29, "band_gap_with_spin_orbit_eV": 1.78, "magnetic_order": "none"}, "notes_on_the_results": {"notes": ["With 2% less and more volume (steps of 0.02 in ln V), and the shape and atoms relaxed, the pressure changes by +0.46 and −0.40 GPa, which is a bulk modulus of 21.5 GPa. Each 1% of volume changes a by 0.42% and c by 0.17%.", "The r²SCAN+rVV10 gap changes by −1 meV when squeezed and by +1 meV when stretched, so dE/d ln V is 0.05 eV and dE/dP is −2.2 meV per GPa.", "The least direct gap changes by +19 meV when squeezed and by −19 meV when stretched, so its dE/d ln V is −0.95 eV and its dE/dP is 44.1 meV per GPa.", "A slope of under 1 eV in the volume is within the method's error, so even its sign is unsure."]}, "run_times": {"this_property": ["r²SCAN+rVV10 relaxation in a fixed cell, 5 runs (28 atoms, 75 k-points): from 21 s (3 steps) to 30 s (4 steps) on 16 vCPUs (AMD EPYC), summing to 2.0 min.", "r²SCAN+rVV10 single point with band energies, 3 runs (28 atoms, 18 k-points, bands at 24 k-points): 13 to 15 s each on 16 vCPUs (AMD EPYC), summing to 42 s.", "Together these used 44 vCPU-minutes."]}}